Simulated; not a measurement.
{"formula": "CaRh6P4", "space_group": "P-6m2", "property": "Bader charges", "method": {"name": "r²SCAN, with Bader's analysis of the density", "program": "our DFT code", "known_error": "In our tests on over 100 crystals, our DFT code's and VASP's mean charges of an element differed by 0.01 e in the median, and by about 0.3 e at most, in perchlorates, where our DFT code's match a calculation with all the electrons."}, "notes": ["Sites are numbered by element in the order of the structure's list, and are given only where an element's atoms differ by 0.05 e or more.", "A Bader charge is not an oxidation state: in a salt it's usually smaller, and in an alloy it also counts how the atoms share the space.", "Our own script averages the atoms' charges, and gives any maximum of the density on a bond between two like atoms of a non-metal or metalloid to those atoms.", "Electrons between the atoms, as in an electride, count as an atom's unless the density has a maximum there."], "structure": {"cell": {"a": 6.984, "c": 3.669}, "sites": [["Ca", "1a", 0, 0, 0], ["Rh", "3j", 0.5337, 0.4663, 0], ["Rh", "3k", 0.1987, 0.8013, 0.5], ["P", "1c", "1/3", "2/3", 0], ["P", "3k", 0.8116, 0.1884, 0.5]], "relaxed_in": "r²SCAN", "starting_structure": "a calculated one from the Open Quantum Materials Database"}, "values": {"mean_charges_e": {"Ca": 1.39, "Rh": -0.1, "P": -0.19}, "charges_of_unlike_sites_e": {"Rh1": 0.0, "Rh2": -0.2, "P1": -0.04, "P2": -0.24}, "mean_basin_volumes_Å3": {"Ca": 11.7, "Rh": 14.8, "P": 13.7}}, "ground_state": {"method": "r²SCAN", "program": "our DFT code", "energy_above_hull_meV_per_atom": 41, "magnetic_order": "none"}, "run_times": {"this_property": ["Our DFT code, r²SCAN single point with Bader charges (11 atoms, 686 k-points): 46 s on 4 vCPUs (AMD EPYC)."]}}